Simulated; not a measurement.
{"formula": "Ti2VB2", "space_group": "Immm", "property": "relaxed structure and formation energy", "method": {"name": "r²SCAN", "program": "dft", "known_error": "On magnetic metals in our tests, it missed measured formation enthalpies by 0.08 eV per atom and volumes by 2% on average. Its competing phases and elements may have used any of our builds. Put on one zero, their energies agreed within 0.13 meV per atom in nine of ten, but about one magnetic run in fifty ended in another state."}, "notes": ["A learned potential took the relaxation's first steps, and DFT finished it. No distortion of lower symmetry was looked for, except any that an order of spins or orbitals brings, so the crystal may be unstable against one.", "The hull is built from a list of measured and predicted phases of these elements, in the same method. Most of those were relaxed by a learned potential and then loosely by DFT, which in a few left the potential's cell as it was.", "In our tests the cohesive energies of 22 transition metals missed by 0.4 eV per atom on average, and a compound carries its elements' errors in proportion.", "The states at the Fermi level are averaged over about 0.1 eV.", "The formation energy is relative to ω-Ti (lower in r²SCAN than its usual form), bcc V and α-rhombohedral B.", "Our list of phases has no other structure of this formula, so none was compared.", "r²SCAN can give a metal moments that are too large, or that the real one lacks, and can choose the wrong order."], "values": {"formation_energy_eV_per_atom": -0.643, "energy_above_hull_meV_per_atom": 99, "cohesive_energy_eV_per_atom": 5.93, "band_gap_eV": 0.0, "states_at_fermi_level_per_eV_per_atom": 0.58, "unenhanced_sommerfeld_coefficient_mJ_per_K2_per_mol_of_atoms": 1.36, "density_g_per_cm3": 4.96, "volume_Å3_per_atom": 11.26, "magnetic_order": "antiferromagnetic", "kind_of_order_is_decided_in_this_method": true, "net_moment_μB_per_formula_unit": 0.0, "dimensions_of_bonding": 3, "is_polar": false, "nearest_neighbours_Å": {"B–B": 1.78, "V–B": 2.2, "Ti–B": 2.37}, "neighbours": {"Ti": "6 B (4 at 2.37 and 2 at 2.63 Å), 4 V (2 at 2.67 and 2 at 2.85 Å) and 7 Ti (4 at 2.96, 1 at 3.03 and 2 at 3.18 Å)", "V": "4 B at 2.20 Å, 8 Ti (4 at 2.67 and 4 at 2.85 Å) and 2 V at 3.18 Å", "B": "1 B at 1.78 Å, 2 V at 2.20 Å and 6 Ti (4 at 2.37 and 2 at 2.63 Å)"}, "lowest_mixture_of_other_formulas": [{"formula": "TiB", "space_group": "Pnma", "share_of_atoms": 0.533, "formation_energy_eV_per_atom": -0.893, "structure_is_from": "the Materials Project"}, {"formula": "V3B2", "space_group": "P4/mbm", "share_of_atoms": 0.333, "formation_energy_eV_per_atom": -0.796, "structure_is_from": "the Materials Project"}, {"formula": "Ti", "share_of_atoms": 0.133}], "energy_above_that_mixture_meV_per_atom": 99}, "structure": {"cell": {"a": 3.185, "b": 4.83, "c": 7.319}, "sites": [["Ti", "4i", 0, 0, 0.2929], ["V", "2b", 0, 0.5, 0.5], ["B", "4g", 0, 0.3154, 0]], "relaxed_in": "r²SCAN", "before_relaxation": {"source": "a calculated one from the Alexandria database", "space_group": "Immm", "cell": {"a": 3.199, "b": 4.859, "c": 7.233}, "sites": [["Ti", "4i", 0, 0, 0.2908], ["V", "2b", 0, 0.5, 0.5], ["B", "4g", 0, 0.3163, 0]]}}, "run_times": {"relaxation_and_ground_state": ["The learned potential PET-OMat, first guess at the structure, which DFT may not use (5 atoms): 7 s on 4 vCPUs (AMD EPYC).", "r²SCAN single point, 7 runs: from 5 s (5 atoms, 576 k-points, light settings) to 23 s (5 atoms, 1,536 k-points, spin-polarised) on 4 vCPUs (Intel Xeon), summing to 97 s.", "r²SCAN single point, 6 runs (spin-polarised): from 5 s (10 atoms, 288 k-points, light settings) to 31 s (20 atoms, 192 k-points, light settings) on 16 vCPUs, summing to 89 s.", "r²SCAN relaxation, 2 runs (spin-polarised, 6 steps): 10 s (10 atoms, 324 k-points) and 17 s (5 atoms, 675 k-points) on 16 vCPUs (Intel Xeon).", "r²SCAN single point with band energies (10 atoms, 768 k-points, bands at 332 k-points, spin-polarised): 28 s on 16 vCPUs (Intel Xeon).", "Together these used 45 vCPU-minutes."]}}